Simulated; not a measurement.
{"formula": "BaV8O21", "space_group": "P-1", "property": "point defect", "of": {"defect": "W on V's site", "site": ["V", "2i", 0.4553, 0.1803, 0.0753]}, "method": {"name": "HSE06 supercell at one k-point, with the atoms held where r²SCAN left them after a search in PBEsol, and corrected for its size", "program": "VASP 6.6.1, with our DFT code for the band gap and the permittivities, and pydefect 0.10.1 for the correction"}, "notes": ["But for a few atoms, the crystal's cell is nearly 2 copies of a smaller one. The smaller cell's bands and phonon branches are folded into this one's zone, so a gap may be direct, or a state or mode lie at Γ, only by that folding.", "Only the nearest neighbours are listed, so longer bonds may be left out.", "In such a compound of V, HSE06's gap may be too wide as well as too narrow, and the levels' depths err with it.", "Spin–orbit coupling is left out, though it is strong in the 5d shell of W, so any level or spin that involves that shell is less sure.", "The remaining notes are on the crystal's structure and ground state.", "The gap in r²SCAN is typically 20 to 30% too narrow, by our tests."], "caution": "Some of these results are doubtful; see the notes after them.", "values": {"host_band_gap_eV": 2.41, "stable_charges": [1, 0], "further_charges_may_be_stable": true, "transition_levels": [{"charges": "+1/0", "above_valence_band_eV": null, "below_conduction_band_eV": null}]}, "structure": {"cell": {"a": 7.108, "b": 7.745, "c": 14.863, "alpha": 89.04, "beta": 89.86, "gamma": 76.87}, "sites": [["Ba", "2i", 0.2364, 0.053, 0.689], ["V", "2i", 0.0445, 0.8197, 0.9249], ["V", "2i", 0.083, 0.6637, 0.5214], ["V", "2i", 0.0712, 0.6195, 0.7293], ["V", "2i", 0.1568, 0.3772, 0.9275], ["V", "2i", 0.3426, 0.625, 0.0725], ["V", "2i", 0.4306, 0.3813, 0.269], ["V", "2i", 0.4117, 0.3397, 0.4762], ["V", "2i", 0.4553, 0.1803, 0.0753], ["O", "1a", 0, 0, 0], ["O", "1d", 0.5, 0, 0], ["O", "2i", 0.0249, 0.9098, 0.8264], ["O", "2i", 0.0319, 0.8154, 0.4455], ["O", "2i", 0.0639, 0.7698, 0.6242], ["O", "2i", 0.0959, 0.6111, 0.0335], ["O", "2i", 0.1071, 0.5716, 0.8587], ["O", "2i", 0.1423, 0.4236, 0.4667], ["O", "2i", 0.1325, 0.4251, 0.6878], ["O", "2i", 0.1727, 0.3335, 0.2611], ["O", "2i", 0.1913, 0.2344, 0.0492], ["O", "2i", 0.1931, 0.2236, 0.8555], ["O", "2i", 0.303, 0.7777, 0.1427], ["O", "2i", 0.3086, 0.765, 0.9514], ["O", "2i", 0.321, 0.6861, 0.7428], ["O", "2i", 0.3526, 0.5862, 0.523], ["O", "2i", 0.3907, 0.5706, 0.3123], ["O", "2i", 0.3927, 0.4274, 0.1408], ["O", "2i", 0.4026, 0.3872, 0.9652], ["O", "2i", 0.4324, 0.191, 0.5536], ["O", "2i", 0.4489, 0.2289, 0.3752], ["O", "2i", 0.4837, 0.0892, 0.1734]], "relaxed_in": "r²SCAN", "starting_structure": "a calculated one from the Materials Project"}, "ground_state": {"method": "r²SCAN", "program": "our DFT code", "energy_above_hull_meV_per_atom": 9, "magnetic_order": "none"}, "notes_on_the_results": {"notes": ["Charges from +1 to −1 were calculated, in a supercell of 120 atoms whose images lie 9.2 Å apart. There, at one mean-value k-point, away from Γ, VASP relaxed 13 defect structures with PBEsol, and then, with r²SCAN, the best at each charge that the defect held. A relaxation stops, often at its first step in the second functional, once it is predicted to gain under 4 meV more in the first or 8 meV in the second, and that gain is counted. One that runs out of steps may have up to 50 meV left. The size correction (after Kumagai and Oba) uses a static permittivity of 13 to 31 by axis. Of three sites it is on the one that is lowest at a charge of +1, by 0.16 and 0.20 eV in PBEsol. Its other charges were started only there, and on another site its levels may differ. Of the eight sites that V has, only three were calculated.", "VASP then ran HSE06 on three of the defect's structures and on the perfect cell, with the atoms held. Those are the states that were stable in r²SCAN or might become so, with any other spin that lay lowest in PBEsol but that neither of the two could hold, and the hybrid hasn't tested any other charge. The valence-band top is the perfect cell's highest level, moved by r²SCAN's step from its k-point to the true top, and the gap of 2.4 eV is HSE06's by our DFT code.", "A carrier is widely spread in the hybrid. In so small a cell its exchange with itself and the size correction then make its level too deep, so that isn't settled.", "As the Fermi level rises through the gap, the defect's charge goes from +1 to 0. (+1/0) isn't settled, and came out 1.98 eV above the valence-band top and 0.43 eV below the conduction-band bottom. No negative state was found to be stable in the gap (though the crossing (0/−1) lies only 0.35 eV inside the conduction band).", "Counting from the valence-band top, the study from r²SCAN's energies, in the same gap, has (+1/0) at 2.26 eV.", "At a charge of +1, it has 4 O at 1.72 to 1.91 Å, where V had 4 O at 1.60 to 1.87 Å. At a charge of 0, with one unpaired electron and 63% of the atoms' spin on seven V, it has 4 O at 1.73 to 1.90 Å, where V had 4 O at 1.60 to 1.87 Å.", "At a charge of 0, HSE06 leaves a force of 0.9 eV/Å, net of any in the perfect cell, on an atom, so that state might gain up to some tenths of an eV by relaxing. At a charge of 0 a carrier has a wide orbital, which in so small a cell gains up to 0.08 eV too much by exchange with itself, so it may be bound that much less.", "Where W has a partly filled d or f shell, its levels are less sure, since its structures and spins come from semilocal functionals, and a hybrid too can misplace such a shell. At a charge of −1 the extra electrons spread widely from each of the search's usual starting structures that settled in PBEsol, whose conduction band lies too low. So four distorted starting structures were relaxed again at a k-point where that band lies 0.27 eV higher. None gave a settled structure with those electrons localised in the gap. A DX centre isn't ruled out."], "on_the_method": {"known_error": "Twenty donors' levels were 0.13 eV from measured ones on average, but the eight deeper than 0.1 eV were 0.3 off and the worst 1.2."}}, "run_times": {"this_property": ["Our DFT code, r²SCAN single point (60 atoms, 18 k-points): 47 s on 4 vCPUs (Intel Xeon 6975P-C).", "Our DFT code, HSE06 single point (60 atoms, 12 k-points): 5.7 min on 32 vCPUs (Intel Xeon).", "Our DFT code, r²SCAN single point with band energies (60 atoms, 24 k-points, bands at 4 k-points): 18 s on 16 vCPUs (AMD EPYC).", "Our DFT code, r²SCAN DFPT Γ-point phonons, permittivity and Born charges with their ground state (60 atoms, 32 k-points, further k-points of its own for the field's response): 32 min on 16 vCPUs (AMD EPYC).", "pydefect, finite-size charge corrections, 14 runs: 2 to 4 s each on 4 vCPUs, summing to 31 s.", "Its runs, timed or not, include those on the perfect crystal, and the semilocal search for the defect's structures."]}}